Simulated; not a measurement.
{"formula": "Mg2CrF6", "space_group": "P4_2/mnm", "property": "magnetic ground state among collinear orders", "method": {"name": "r²SCAN+U (U = 1 eV on Cr)", "program": "dft", "known_error": "On oxides and halides with a U in our tests, it told rightly whether a magnet has a net moment or is an antiferromagnet in 158 of 184, missed measured ordered moments by 0.3 μB on average, and gave an order to 10 of 11 that really have none. Its competing phases and elements may have used one too. Put on one zero, their energies agreed within 0.13 meV per atom in nine of ten, but about one magnetic run in fifty ended in another state."}, "notes": ["The moments are spins alone, and a site's is that within a sphere whose radius is about 0.4 of its atom's shortest bond.", "In our tests on five chlorides and bromides, the gap in r²SCAN with a U was up to 1.5 eV too narrow. We have tested no fluoride, whose gap may be several eV too narrow."], "caution": "Some of these results are doubtful; see the notes after them.", "values": {"magnetic_order": "ferromagnetic", "kind_of_order_is_decided_in_this_method": false, "net_moment_μB_per_formula_unit": 4.0, "magnetisation_T": 0.45, "site_moments_μB": {"Cr": 3.17}, "list_of_orders": [{"order": "parallel spins", "energy_meV_per_magnetic_atom": 0}, {"order": "spins opposed in half of the Cr–Cr pairs at 4.63 Å and half at 5.80 Å", "energy_meV_per_magnetic_atom": 0.2}, {"order": "spins opposed in none of the Cr–Cr pairs at 4.63 Å and half at 5.80 Å", "energy_meV_per_magnetic_atom": 0.2}, {"order": "spins opposed in all of the Cr–Cr pairs at 4.63 Å and half at 5.80 Å", "energy_meV_per_magnetic_atom": 0.4}]}, "structure": {"cell": {"a": 4.634, "c": 9.571}, "sites": [["Mg", "4e", 0, 0, 0.332], ["Cr", "2a", 0, 0, 0], ["F", "4f", 0.3058, 0.3058, 0], ["F", "8j", 0.2976, 0.2976, 0.3229]], "relaxed_in": "r²SCAN+U (U = 1 eV on Cr)", "starting_structure": "a guess, made by putting other elements into a known structure and scaling its cell"}, "ground_state": {"method": "r²SCAN+U", "program": "dft", "energy_above_hull_meV_per_atom": 33}, "notes_on_the_results": {"notes": ["By their coarse meshes of k-points, the list's energies can be several meV off.", "The lowest orders that were compared lie within 1 meV per magnetic atom of each other, so in this method the crystal would order only below about 10 K, if at all, unless other pairs of spins couple more strongly.", "The lowest calculated mixture of competing phases rests on the fitted energy of Cr, with which that metal's compounds are usually off by 0.1 eV for each of its atoms, and seldom by over 0.3. Alloys and other metal-rich compounds of Cr are left out in r²SCAN+U, and one of them might lower the mixture.", "The magnetic order is undecided, since the lowest states are too close to rank with confidence. One of them has opposed spins and no net moment, and the values are for another.", "This is the lowest state found from five collinear starts. The list's distances and energies, per Cr, are from rougher runs with fewer k-points, on the structure relaxed from parallel spins. An order that turns over less often, as with two layers up and two down, lies closer to parallel spins, at +0.2 meV per Cr with the full k-points, but isn't counted as the best other state. The gap depends on the order: in r²SCAN+U and on the same k-points, another state, with opposed spins and no net moment, has a gap that is 0.13 eV wider. The list leaves out further states, from +0.4 up.", "The electrons with a U may settle in several states, and this is the lowest that a search found in this cell."]}}